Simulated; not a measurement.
{"formula": "BiMgRuO6", "space_group": "P-31c", "property": "lattice thermal conductivity", "of": {"temperature_K": 300}, "method": {"name": "the phonons' Boltzmann equation with three-phonon, four-phonon and isotope scattering but none by spins, and wave-like tunnelling between branches, on forces from r²SCAN", "program": "The DFT code, phono3py 4.13 and FourPhonon 1.3, with our own scripts for the force constants", "known_error": "In our test of r²SCAN near 300 K on 44 crystals that are bonded in three dimensions, it lay typically 13% above single crystals' measured values and 50% above polycrystals', and one in ten was off by a factor of 2. None of those was a metal or a magnet, or held hydrogen."}, "notes": ["The crystal is taken as perfectly ordered, and any mixing of its elements on one kind of site, as in a solid solution, would usually lower the conductivity, and greatly if their masses differ widely.", "The conductivity is a mean over directions, for the perfect lattice as it is at 0 K, whether or not that survives to this temperature.", "The force constants were fitted to the forces in 40 randomly displaced supercells, with Born charges found by perturbation theory with PBEsol+U, on the crystal as relaxed in that, with a U of 3.5 eV on Ru.", "The strongest bonds set the cubic forces' share, which says little of a loosely held atom.", "The carriers' medians are weighted by the heat that each mode carries, and that of the free path needn't be the product of the other two. These medians follow whichever modes still carry the heat, so more scattering can raise them.", "The carriers' speed along a direction is only its part that way, and the figures that name no direction are of the mean.", "Branches are counted from the lowest at each wavevector.", "The phonons' mesh has 405 wavevectors, and a listed mode's share of the heat is that of all its equivalent wavevectors together. The modes nearest Γ also stand for the longer waves that the mesh misses, so their shares, and those of the lowest frequencies, depend on the mesh.", "Tunnelling between branches is in the conductivity, and is left out of the shares of the heat and of the medians.", "The heat capacity and the diffusivity too are the vibrations' alone.", "Wavevectors q are in the reciprocal axes of the conventional cell.", "The vibrations are calculated without spin–orbit coupling, which can shift them with such heavy atoms.", "The remaining notes are on the crystal's structure and ground state.", "The magnetic orders were compared without spin–orbit coupling, which is strong on Ru, and can change which is lowest.", "r²SCAN can choose the wrong magnetic order, or give one to a crystal that really has none."], "caution": "The crystal's structure or ground state is in some doubt; see the notes after the results.", "structure": {"cell": {"a": 5.284, "c": 8.852}, "sites": [["Bi", "2c", "1/3", "2/3", 0.25], ["Mg", "2b", 0, 0, 0], ["Ru", "2d", "2/3", "1/3", 0.25], ["O", "12i", 0.0273, 0.3596, 0.629]], "relaxed_in": "r²SCAN", "starting_structure": "a calculated one from the Alexandria database"}, "values": {"conductivity_W_per_m_K": 4.7, "conductivity_by_axis_W_per_m_K": {"a": 5.7, "b": 5.7, "c": 2.6}, "isotopically_pure_conductivity_W_per_m_K": 4.7, "conductivity_in_100_nm_grains_W_per_m_K": 3.2, "conductivity_by_axis_within_one_100_nm_grain_W_per_m_K": {"a": 3.8, "b": 3.8, "c": 2.0}, "frequency_below_which_heat_is_carried_in_100_nm_grains_cm-1": {"50%": 82, "90%": 231}, "percent_of_heat_by_the_lowest_three_branches_in_100_nm_grains": 42, "lattice_thermal_diffusivity_mm2_per_s": 1.8, "isochoric_heat_capacity_MJ_per_m3_K": 2.67, "heat_carriers": {"median_free_path_nm": 31, "median_speed_km_per_s": 2.7, "median_lifetime_ps": 11, "percent_of_heat_capacity_that_carries_half_the_heat": 0.78}, "heat_carriers_along_the_best_direction": {"median_speed_km_per_s": 2.2, "median_lifetime_ps": 11, "percent_of_heat_capacity_that_carries_half_the_heat": 0.43}, "heat_carriers_along_the_worst_direction": {"median_speed_km_per_s": 1.6, "median_lifetime_ps": 8.3, "percent_of_heat_capacity_that_carries_half_the_heat": 0.53}, "frequency_below_which_heat_is_carried_cm-1": {"50%": 64, "90%": 141}, "percent_of_heat_by_frequency_cm-1": {"0 to 50": 36, "50 to 100": 39, "100 to 150": 16, "150 to 200": 1, "200 to 250": 3, "250 to 300": 1, "over 300": 4}, "percent_of_heat_by_branch": {"1": 11, "2": 24, "3": 19, "4": 1, "5": 12, "6": 12, "7 to 54": 21}, "modes_that_carry_the_most_heat": [{"branch": 2, "at": "q = (1/9, 0, 0)", "equivalent_wavevectors": 6, "frequency_cm-1": 27, "speed_km_per_s": 3.2, "lifetime_ps": 100, "percent_of_heat": 12.6}, {"branch": 3, "at": "q = (1/9, 0, 0)", "equivalent_wavevectors": 6, "frequency_cm-1": 50, "speed_km_per_s": 6.0, "lifetime_ps": 16, "percent_of_heat": 6.8}, {"branch": 1, "at": "q = (1/9, 0, 1/5)", "equivalent_wavevectors": 12, "frequency_cm-1": 30, "speed_km_per_s": 2.5, "lifetime_ps": 35, "percent_of_heat": 4.7}, {"branch": 3, "at": "q = (1/9, 0, 1/5)", "equivalent_wavevectors": 12, "frequency_cm-1": 58, "speed_km_per_s": 5.0, "lifetime_ps": 7.8, "percent_of_heat": 4.0}, {"branch": 5, "at": "q = (1/9, 1/9, 0)", "equivalent_wavevectors": 6, "frequency_cm-1": 83, "speed_km_per_s": 4.9, "lifetime_ps": 15, "percent_of_heat": 3.1}, {"branch": 6, "at": "q = (1/9, 1/9, 1/5)", "equivalent_wavevectors": 6, "frequency_cm-1": 89, "speed_km_per_s": 4.6, "lifetime_ps": 17, "percent_of_heat": 3.0}, {"branch": 5, "at": "q = (2/9, 0, 0)", "equivalent_wavevectors": 6, "frequency_cm-1": 95, "speed_km_per_s": 5.0, "lifetime_ps": 13, "percent_of_heat": 2.6}, {"branch": 3, "at": "q = (0, 0, 1/5)", "equivalent_wavevectors": 2, "frequency_cm-1": 32, "speed_km_per_s": 4.0, "lifetime_ps": 40, "percent_of_heat": 2.6}], "heat_capacity_weighted_anharmonic_linewidth_percent_of_frequency": 2.4, "cubic_forces_at_classical_thermal_displacements_percent_of_harmonic": 14, "four_phonon_percent_of_heat_carrying_phonons_scattering": 5, "tunnelling_percent_of_conductivity": 7}, "ground_state": {"method": "r²SCAN", "program": "dft", "energy_above_hull_meV_per_atom": 80, "magnetic_order": "antiferromagnetic", "kind_of_order_is_decided_in_this_method": false}, "notes_on_the_results": {"notes": ["The forces are those of the antiferromagnetic state that was calculated, at 0 K. Its spins then have less symmetry than the crystal, so the fit averages the force constants over their domains, and misses the harmonic forces by 2.2%. Heat that the spins carry is left out, and so is their scattering of phonons. That scattering would lower the lattice's part, above all where the spins are disordered. In our test at 300 K, MnF₂, MnO and MnTe, and NiO and Fe₂O₃ with a U, came out at 0.7 to 1.4 times their measured conductivities, but Cr₂O₃ at 3.4 times.", "The conductivity would be 6% higher without four-phonon scattering, and unchanged in the relaxation-time approximation.", "Our own correction for the longest sound waves, which phono3py's mesh samples poorly, gives 14% of the conductivity.", "The grains' walls are taken to scatter every phonon. The conductivity in grains includes 0.31 W/(m K) of tunnelling, which was calculated again with the walls' scattering added to the modes' widths. The values by axis within one grain include tunnelling.", "Tunnelling isn't calculated again for the mean values without four-phonon scattering and with one isotope of each element, but is held at 0.31 W/(m K).", "By the fitted force constants, the lowest optical mode at Γ is 59 cm⁻¹, moving the atoms mostly along c, with 91% of its kinetic energy on Bi; and the lowest mode of the waves that double the cell, at A, is 51 cm⁻¹, moving the atoms mostly perpendicular to c, with 54% of its kinetic energy on Bi, 23% on Ru and 19% on O. A mode can be low because its atoms are heavy, so these shares needn't show which atom is held most loosely.", "A separate calculation of its harmonic spectrum, by frozen waves, found no imaginary mode at its own wavevectors.", "The remaining notes are on the crystal's structure and ground state.", "The magnetic order is undecided, since the states that were compared may fill their orbitals differently.", "The ground state's band edges weren't searched for again with spin–orbit coupling, so its gap with that may be too wide.", "Without a U, the gap in r²SCAN of a compound with moments on an open d shell can be several times too narrow."]}, "run_times": {"this_property": ["Drawing of randomly displaced supercells: 4 s on 4 vCPUs (Intel Xeon).", "r²SCAN single point, 44 runs (spin-polarised): from 39 s (108 atoms, 6 k-points) to 5.9 min (180 atoms, 9 k-points) on 16 vCPUs, summing to 86 min.", "PBEsol+U single point (36 atoms, 24 k-points, spin-polarised): 53 s on 4 vCPUs (Intel Xeon).", "PBEsol+U single point, 2 runs (36 atoms, spin-polarised): 26 s (90 k-points) and 30 s (96 k-points) on 16 vCPUs (Intel Xeon).", "PBEsol+U relaxation (36 atoms, 54 k-points, spin-polarised, 6 steps): 34 s on 16 vCPUs (Intel Xeon).", "PBEsol+U single point with band energies, 2 runs (36 atoms, 90 k-points, spin-polarised): 25 s (bands at 21 k-points) and 81 s (bands at 104 k-points) on 16 vCPUs (Intel Xeon).", "PBEsol+U DFPT permittivity and Born charges with their ground state (36 atoms, 90 k-points, further k-points of its own for the field's response, spin-polarised): 7.0 min on 16 vCPUs (Intel Xeon).", "phono3py and FourPhonon, phonon Boltzmann transport with three-phonon scattering and randomly sampled four-phonon processes, after a fit of force constants to given forces (18 atoms, 405 three-phonon q-points): 4.3 min on 16 vCPUs (AMD EPYC).", "Together these used 27 vCPU-hours."]}}